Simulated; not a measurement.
{"formula": "CeGd4P5", "space_group": "C2/m", "property": "band gap", "method": {"name": "HSE06, without phonons or spin–orbit coupling", "program": "dft", "known_error": "In our tests HSE06 closed several narrow gaps, of up to 0.3 eV, and an optical one of 0.75 eV. A zero can also be false where the real crystal has a lower symmetry."}, "notes": ["The run keeps the crystal's symmetry, so it could miss a gap that needs orbitals or charges to order.", "The remaining notes are on the crystal's structure and ground state.", "r²SCAN leaves the 4f electron of trivalent Ce at the Fermi level, which can make an insulator a metal. A partly filled 4f shell has several states in r²SCAN, and a calculation can end in one that is up to 0.1 eV per atom above the lowest.", "r²SCAN can give a metal moments that are too large, or that the real one lacks, and can choose the wrong order."], "caution": "The crystal's structure or ground state is in some doubt; see the notes after the results.", "structure": {"cell": {"a": 13.536, "b": 4.082, "c": 9.998, "beta": 119.49}, "sites": [["Ce", "2a", 0, 0, 0], ["Gd", "4i", 0.1999, 0, 0.7974], ["Gd", "4i", 0.4004, 0, 0.5989], ["P", "2c", 0, 0, 0.5], ["P", "4i", 0.2008, 0, 0.3021], ["P", "4i", 0.3986, 0, 0.101]], "relaxed_in": "r²SCAN", "starting_structure": "a guess, made by putting other elements into another crystal's structure, and relaxing or resizing it with learned potentials"}, "values": {"band_gap_eV": 0.0}, "ground_state": {"method": "r²SCAN", "program": "dft", "energy_above_hull_meV_per_atom": 0, "band_gap_eV": 0.0, "magnetic_order": "antiferromagnetic", "kind_of_order_is_decided_in_this_method": false}, "notes_on_the_results": {"notes": ["The remaining notes are on the crystal's structure and ground state.", "The magnetic order is undecided, since the lowest states are too close to rank with confidence."]}, "run_times": {"this_property": ["HSE06 single point with band energies, 2 runs (20 atoms, 40 k-points, bands at 10 k-points, spin-polarised): 70 min to 2.1 h each on 32 vCPUs (Intel Xeon).", "PBEsol+U single point, 2 runs (20 atoms, 12 k-points, spin-polarised): 2.5 to 3.7 min each on 4 vCPUs (Intel Xeon).", "PBEsol+U search for the lowest filling of the orbitals (20 atoms, 12 k-points, spin-polarised, light settings): 7.0 min on 4 vCPUs (Intel Xeon).", "Together these used 107 vCPU-hours."]}}